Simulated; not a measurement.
{"formula": "LiAgPuCl6", "space_group": "P-31c", "property": "magnetic ground state among collinear orders", "method": {"name": "r²SCAN+U (U = 1 eV on Pu)", "program": "dft", "known_error": "Our tests don't give its error for the magnetic order of a compound of Np or Pu, and it can choose the wrong order, or give one to a crystal that really has none."}, "notes": ["The moments are spins alone, and a site's is that within a sphere whose radius is about 0.4 of its atom's shortest bond.", "The values with spin–orbit coupling rest on a further run, with no atom moved and the spins started along c. All the others leave it out. A small change in an actinide's spin doesn't show that the coupling matters little.", "The moments on plutonium are the spins alone, without the orbital moment, which opposes the spin and is usually as large or larger. The real moments on plutonium, and their order, may be quite different, or they may vanish."], "caution": "Some of these results are doubtful; see the notes after them.", "values": {"magnetic_order": "ferromagnetic", "kind_of_order_is_decided_in_this_method": false, "net_moment_μB_per_formula_unit": 4.0, "magnetisation_T": 0.21, "site_moments_μB": {"Pu": 3.91}, "with_spin_orbit": {"sizes_of_spin_moments_μB": {"Pu": 3.71}, "net_spin_moment_μB_per_formula_unit": 3.86}, "without_it_on_the_same_k_points": {"sizes_of_spin_moments_μB": {"Pu": 3.91}, "net_spin_moment_μB_per_formula_unit": 4.0}, "list_of_orders": [{"order": "parallel spins", "energy_meV_per_magnetic_atom": 0}, {"order": "spins opposed in none of the Pu–Pu pairs at 6.54 Å, none at 6.60 Å and half at 7.08 Å", "energy_meV_per_magnetic_atom": 0.1}, {"order": "spins opposed in none of the Pu–Pu pairs at 6.54 Å, none at 6.60 Å and all at 7.08 Å", "energy_meV_per_magnetic_atom": 0.2}, {"order": "spins opposed in none of the Pu–Pu pairs at 6.54 Å, all at 6.60 Å and none at 7.08 Å", "energy_meV_per_magnetic_atom": 0.4}, {"order": "spins opposed in all of the Pu–Pu pairs at 6.54 Å, half at 6.60 Å and all at 7.08 Å", "energy_meV_per_magnetic_atom": 0.5}]}, "structure": {"cell": {"a": 6.579, "c": 11.992}, "sites": [["Li", "2c", "1/3", "2/3", 0.25], ["Ag", "2b", 0, 0, 0], ["Pu", "2d", "2/3", "1/3", 0.25], ["Cl", "12i", 0.0044, 0.3476, 0.1292]], "relaxed_in": "r²SCAN+U (U = 1 eV on Pu)", "starting_structure": "a calculated one from the Alexandria database"}, "ground_state": {"method": "r²SCAN+U", "program": "dft", "energy_above_hull_meV_per_atom": 0}, "notes_on_the_results": {"notes": ["By their coarse meshes of k-points, the list's energies can be several meV off.", "The lowest orders that were compared lie within 1 meV per magnetic atom of each other, so in this method the crystal would order only below about 10 K, if at all, unless other pairs of spins couple more strongly.", "The magnetic order is undecided, since the lowest states are too close to rank with confidence. One of them has opposed spins and no net moment, and the values are for another.", "This is the lowest state found from 11 collinear starts. The list's distances and energies, per Pu, are from rougher runs with fewer k-points, on the structure relaxed from parallel spins. The list leaves out further states, from +0.5 up.", "An order of the f orbitals strains the crystal by up to 0.7% and shifts atoms by up to 0.06 Å, which is averaged out in the structure that is given.", "The electrons with a U may settle in several states, and this is the lowest that a search found in this cell. The orbitals with a U have less symmetry than the starting structure, and the atoms were free to follow. A run that starts from free atoms' orbitals, with high parallel spins, ends instead in another insulating state. That lies 25 meV per atom above the lowest state that a search of the orbitals finds, with both on a starting guess that a learned potential had relaxed and DFT hadn't."]}}